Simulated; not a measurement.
{"formula": "Ti6FeRu", "space_group": "I4/mmm", "property": "plasma frequency and Fermi velocity", "method": {"name": "r²SCAN", "program": "The DFT code and BoltzTraP2 26.3.1", "known_error": "In our tests on 28 metals, its plasma frequencies missed the measured ones by 13% in the median and were mostly too high, most of all in the magnets Fe and FeSn, at 1.7 and 2.6 times the measured."}, "notes": ["BoltzTraP2 interpolated the bands from 5503 irreducible k-points. The sums over the Fermi surface are at 300 K, without spin–orbit coupling, averaged over magnetic domains. The plasma frequency is Drude's, unscreened. All electrons are taken to have one mean free path λ, which isn't calculated. Correlations that make electrons heavier are left out.", "These are the figures of the magnetic order that is given, and can change much with that order.", "The remaining notes are on the crystal's structure and ground state.", "r²SCAN puts the magnetic metals Cr, Fe and Co too low in energy beside many of their compounds, so one that has been made can seem unstable, most of all where that element is among its competing phases.", "r²SCAN can give a metal moments that are too large, or that the real one lacks, and can choose the wrong order."], "structure": {"cell": {"a": 4.279, "c": 13.492}, "sites": [["Ti", "4e", 0, 0, 0.2482], ["Ti", "8g", 0, 0.5, 0.1106], ["Fe", "2a", 0, 0, 0], ["Ru", "2b", 0, 0, 0.5]], "relaxed_in": "r²SCAN", "starting_structure": "a calculated one from the Alexandria database"}, "values": {"plasma_frequency_eV": 2.87, "rms_fermi_velocity_1e5_m_per_s": 2.2, "resistivity_times_mean_free_path_1e-16_ohm_m2": 14.8, "lowest_plasma_frequency_eV": 2.64, "highest_plasma_frequency_eV": 2.98, "resistivity_times_mean_free_path_along_best_axis_1e-16_ohm_m2": 13.4, "resistivity_times_mean_free_path_along_worst_axis_1e-16_ohm_m2": 18.8}, "ground_state": {"method": "r²SCAN", "program": "dft", "energy_above_hull_meV_per_atom": 63, "magnetic_order": "antiferromagnetic"}, "notes_on_the_results": {"notes": ["The plasma frequency is 2.98 eV in the ab plane and 2.64 along c, with a root mean square of 2.87. On their own k-mesh, these sums have 1.01 states per eV and atom at the Fermi level.", "The resistivity times λ is 13.4 × 10⁻¹⁶ Ω m² in the ab plane and 18.8 along c, with a harmonic mean of 14.8."]}, "run_times": {"this_property": ["r²SCAN single point with band energies, 24 runs (16 atoms, 400 k-points, spin-polarised): from 60 s (bands at 86 k-points) to 2.5 min (bands at 423 k-points) on 16 vCPUs, summing to 40 min.", "BoltzTraP2, band interpolation and Boltzmann transport, 4 runs (16 atoms, 28 bands): from 6 s (86 irreducible k-points) to 23 s (1,690 irreducible k-points) on 4 vCPUs (AMD EPYC), summing to 47 s.", "BoltzTraP2, band interpolation and Boltzmann transport (16 atoms, 28 bands, 5,503 irreducible k-points): 1.7 min on 32 vCPUs (AMD EPYC).", "Together these used 12 vCPU-hours."]}}